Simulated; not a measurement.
{"formula": "RbLi2As", "space_group": "Pmmn", "property": "relaxed structure and formation energy", "method": {"name": "r²SCAN+rVV10", "program": "dft"}, "notes": ["A learned potential took the relaxation's first steps, and DFT finished it. No distortion of lower symmetry was looked for, except any that an order of spins or orbitals brings, so the crystal may be unstable against one.", "The hull is built from a list of measured and predicted phases of these elements, in the same method. Most of those were relaxed by a learned potential and then loosely by DFT, which in a few left the potential's cell as it was.", "The formation energy is relative to bcc Rb, bcc Li and grey As.", "Our list of phases has no other structure of this formula, so none was compared."], "caution": "Some of these results are doubtful; see the notes after them.", "values": {"formation_energy_eV_per_atom": -0.704, "energy_above_hull_meV_per_atom": 0, "cohesive_energy_eV_per_atom": 2.49, "band_gap_eV": 1.05, "gap_is_direct": true, "least_direct_gap_eV": 1.05, "density_g_per_cm3": 2.94, "volume_Å3_per_atom": 24.61, "magnetic_order": "none", "dimensions_of_bonding": 3, "is_polar": false, "nearest_neighbours_Å": {"Li–As": 2.6, "Rb–Li": 3.41}, "neighbours": {"Rb": "8 Li (2 at 3.41, 2 at 3.53 and 4 at 3.69 Å), 6 As (2 at 3.68, 2 at 3.82 and 2 at 4.15 Å) and 4 Rb at 4.29 Å", "Li": "3 As (1 at 2.60 and 2 at 2.61 Å), 3 Li (1 at 2.61 and 2 at 2.63 Å) and 4 Rb (1 at 3.41, 1 at 3.53 and 2 at 3.69 Å)", "As": "6 Li (2 at 2.60 and 4 at 2.61 Å) and 4 Rb (2 at 3.68 and 2 at 3.82 Å)"}, "lowest_mixture_of_other_formulas": [{"formula": "Li3As", "space_group": "P6_3/mmc", "share_of_atoms": 0.5, "formation_energy_eV_per_atom": -0.815, "structure_is_from": "the Materials Project"}, {"formula": "Rb2LiAs", "space_group": "Cmcm", "share_of_atoms": 0.5, "formation_energy_eV_per_atom": -0.57, "structure_is_from": "Alexandria"}], "energy_above_that_mixture_meV_per_atom": -12}, "structure": {"origin_choice": 2, "cell": {"a": 4.452, "b": 6.875, "c": 6.432}, "sites": [["Rb", "2a", 0.25, 0.25, 0.0981], ["Li", "4e", 0.25, 0.0601, 0.5875], ["As", "2b", 0.25, 0.75, 0.3567]], "relaxed_in": "r²SCAN+rVV10", "before_relaxation": {"source": "a calculated one, made by putting other elements into a structure from the Materials Project or the Crystallography Open Database and relaxing it with the learned potential PET-OMat", "space_group": "Pmmn", "origin_choice": 2, "cell": {"a": 4.491, "b": 6.925, "c": 6.554}, "sites": [["Rb", "2a", 0.25, 0.25, 0.0964], ["Li", "4e", 0.25, 0.0605, 0.5851], ["As", "2b", 0.25, 0.75, 0.3581]]}}, "notes_on_the_results": {"notes": ["Through its 3 As, Li shares edges with 3 Li, and corners with 9 Li (Li–As–Li 109 to 164°). That count leaves out Rb.", "The relaxed crystal is itself among the listed phases, one built by analogy with a form of KLi₂As.", "No moments survive from a start with parallel spins.", "The band gap is direct, at Γ.", "At its size, the gap in r²SCAN+rVV10 is typically 20 to 40% too narrow, by our tests, and can be under half the real one."], "on_the_method": {"known_error": "On compounds with a large volume per atom in our tests, it missed measured formation enthalpies by 0.06 eV per atom and volumes by 1.7% on average. Its competing phases and elements may have used any of our builds. Put on one zero, their energies agreed within 0.13 meV per atom in nine of ten, but about one magnetic run in fifty ended in another state."}}, "run_times": {"relaxation_and_ground_state": ["r²SCAN+rVV10 single point, 2 runs (8 atoms): 9 s (48 k-points, spin-polarised) and 12 s (192 k-points) on 4 vCPUs (Intel Xeon).", "r²SCAN+rVV10 relaxation (8 atoms, 90 k-points, 6 steps): 17 s on 4 vCPUs (Intel Xeon).", "r²SCAN+rVV10 single point with band energies, 2 runs (8 atoms, 48 k-points): 7 s (bands at 4 k-points) and 10 s (bands at 87 k-points) on 4 vCPUs (Intel Xeon).", "Together these used 3.7 vCPU-minutes."]}}